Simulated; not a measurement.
{"formula": "Y3RhAg2", "space_group": "P-3m1", "property": "orbital make-up of the electronic states", "method": {"name": "r²SCAN, with Löwdin's projections of the states", "program": "our DFT code", "known_error": "In our tests on 61 crystals, our DFT code and VASP agreed within 0.05 eV on a centre and 1 point on a share nine times in ten, but another choice of orbitals often changes a share by 10 to 60% of itself, and typically moves a centre by 0.1 eV, or by 0.3 for an early metal's d and 0.7 for a metal's p."}, "notes": ["Our DFT code projects the states on free atoms' orbitals, made orthogonal by Löwdin's method, and our own script averages over energy, so counts and shares are approximate.", "A shell's centre is the mean energy of the middle 80% of its filled states, over all its element's atoms, and its marks are the means around their 10% and 90% points. Its count includes its share of the bonds, so a formally empty shell has one too.", "Energies are from the Fermi level, and states are counted down to −12 eV, or −17 for Y 4d. A shell may have gaps between its marks, so its centre is a mean and needn't be a level. Weight in a distant band can pull a mark far out, and the centre too.", "Densities of states are of both spins, and are converged to about 5%, except beside narrow peaks and in dips. Those at the Fermi level are averaged over about 0.1 eV, so beside a steep edge they take in its tail.", "The rest of the states lies in shells that aren't named, such as most elements' outer s, or in no orbital, as between the atoms. Most metals' empty p shells aren't projected on, so their neighbours' counts and shares take in part of that weight.", "The d shell of Y is wide enough to take in part of the neighbours' states, so its weight in the filled states and at the Fermi level can be too high."], "caution": "The crystal's structure or ground state is in some doubt; see the notes after the results.", "structure": {"cell": {"a": 5.004, "c": 6.195}, "sites": [["Y", "1a", 0, 0, 0], ["Y", "2d", "1/3", "2/3", 0.3503], ["Rh", "1b", 0, 0, 0.5], ["Ag", "2d", "1/3", "2/3", 0.8459]], "relaxed_in": "r²SCAN", "starting_structure": "a calculated one from the Alexandria database"}, "values": {"filled_shells": {"Y 4d": {"electrons_per_atom": 2.1, "centre_eV": -2.01, "lower_mark_eV": -4.9, "upper_mark_eV": -0.3}, "Rh 4d": {"electrons_per_atom": 8.4, "centre_eV": -2.24, "lower_mark_eV": -2.9, "upper_mark_eV": -1.5}, "Ag 4d": {"electrons_per_atom": 9.7, "centre_eV": -5.36, "lower_mark_eV": -5.7, "upper_mark_eV": -4.8}}, "states_at_the_fermi_level_per_eV_per_atom": 0.7, "mean_states_per_eV_per_atom_in_ranges_from_the_fermi_level": {"−1.5 to 0 eV": 0.51, "−0.3 to 0 eV": 0.68, "0 to 0.3 eV": 0.61, "0 to 1.5 eV": 0.85}, "shares_at_the_fermi_level_percent": {"Y 4d": 61, "Rh 4d": 8, "Ag 4d": 4, "the rest": 28}, "states_at_the_fermi_level_per_eV_per_atom_of_its_element": {"Y 4d": 0.85, "Rh 4d": 0.33, "Ag 4d": 0.081}}, "ground_state": {"method": "r²SCAN", "program": "our DFT code", "energy_above_hull_meV_per_atom": 13, "magnetic_order": "none"}, "notes_on_the_results": {"notes": ["Within 1.5 eV of the Fermi level the density of states, per eV and atom and averaged over about 0.1 eV, is highest (1.42) at +1.30 eV. Within 1.5 eV of the Fermi level it is lowest (0.28) at −1.20 eV.", "The remaining notes are on the crystal's structure and ground state.", "Another structure of this formula, one built by analogy with a form of Y₃RhPd₂, in space group Cmmm, lies 7 meV per atom below the crystal."]}, "run_times": {"this_property": ["Our DFT code, r²SCAN single point with density of states (6 atoms, 384 k-points, 2,475-point k-mesh for the density of states): 17 s on 16 vCPUs (Intel Xeon)."]}}